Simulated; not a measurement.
{"formula": "Bi2MnCl8", "space_group": "C2/m", "property": "magnetic ground state among collinear orders", "method": {"name": "r²SCAN+U+rVV10 (U = 1.7 eV on Mn)", "program": "dft", "known_error": "On oxides and halides with a U in our tests, it told rightly whether a magnet has a net moment or is an antiferromagnet in 158 of 184, missed measured ordered moments by 0.3 μB on average, and gave an order to 10 of 11 that really have none. Its competing phases and elements may have used any of our builds. Put on one zero, their energies agreed within 0.13 meV per atom in nine of ten, but about one magnetic run in fifty ended in another state."}, "notes": ["The moments are spins alone, and a site's is that within a sphere whose radius is about 0.4 of its atom's shortest bond.", "A label such as Cl4 counts that element's sites, in the structure's order.", "The values with spin–orbit coupling rest on a further run, with no atom moved and the spins started along c. All the others leave it out.", "In our tests on five chlorides and bromides, the gap in r²SCAN with a U was up to 1.5 eV too narrow.", "With spin–orbit coupling a gap in r²SCAN+U+rVV10 is usually too narrow, so it needn't be nearer the real one than the gap without."], "caution": "Some of these results are doubtful; see the notes after them.", "values": {"magnetic_order": "ferromagnetic", "kind_of_order_is_decided_in_this_method": false, "net_moment_μB_per_formula_unit": 5.0, "magnetisation_T": 0.21, "site_moments_μB": {"Mn": 4.48, "Cl4": 0.05}, "with_spin_orbit": {"sizes_of_spin_moments_μB": {"Mn": 4.48}, "net_spin_moment_μB_per_formula_unit": 5.0}, "without_it_on_the_same_k_points": {"sizes_of_spin_moments_μB": {"Mn": 4.48}, "net_spin_moment_μB_per_formula_unit": 5.0}, "list_of_orders": [{"order": "spins opposed in none of the Mn–Mn pairs at 3.89 Å, none at 7.31 Å and all at 9.98 Å", "energy_meV_per_magnetic_atom": -0.1}, {"order": "spins opposed in none of the Mn–Mn pairs at 3.89 Å, all at 7.31 Å and all at 9.98 Å", "energy_meV_per_magnetic_atom": -0.1}, {"order": "spins opposed in none of the Mn–Mn pairs at 3.89 Å, all at 7.31 Å and none at 9.98 Å", "energy_meV_per_magnetic_atom": 0.0}, {"order": "parallel spins", "energy_meV_per_magnetic_atom": 0}, {"order": "spins opposed in all of the Mn–Mn pairs at 3.89 Å, all at 7.31 Å and half at 9.98 Å", "energy_meV_per_magnetic_atom": 1.6}]}, "structure": {"cell": {"a": 19.57, "b": 3.89, "c": 7.309, "beta": 94.72}, "sites": [["Bi", "4i", 0.3447, 0, 0.6703], ["Mn", "2a", 0, 0, 0], ["Cl", "4i", 0.1029, 0, 0.5301], ["Cl", "4i", 0.129, 0, 0.0319], ["Cl", "4i", 0.2642, 0, 0.3157], ["Cl", "4i", 0.5087, 0, 0.2296]], "relaxed_in": "r²SCAN+U+rVV10 (U = 1.7 eV on Mn)", "starting_structure": "a calculated one from the Alexandria database"}, "ground_state": {"method": "r²SCAN+U+rVV10", "program": "dft", "energy_above_hull_meV_per_atom": 15}, "notes_on_the_results": {"notes": ["By their coarse meshes of k-points, the list's energies can be several meV off.", "The crystal's relaxation moved far from the starting structure.", "The magnetic order is undecided, since the lowest states are too close to rank with confidence. One of them has opposed spins and no net moment, and the values are for another.", "No state is clearly lower than this one, of those found from 11 collinear starts. The list's distances and energies, per Mn, are from rougher runs with fewer k-points, on the structure relaxed from parallel spins. With the full k-points, and relaxed only where that promised a gain, the best other state lies 0.1 meV per Mn lower. That is so slight that parallel spins are shown by convention. In the rougher runs, an opposed order at +1.6 meV per Mn has a gap in r²SCAN+U+rVV10 that is 0.10 eV wider than parallel spins'. The list leaves out further states, from +1.6 up."]}}